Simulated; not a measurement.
{"formula": "Al2BiSb", "space_group": "I-42d", "property": "band gap under pressure", "method": {"name": "r²SCAN+rVV10, from cells of slightly less and more volume with the shape and atoms relaxed, at 0 K", "program": "dft", "known_error": "In our tests of r²SCAN on nine mostly stiff crystals without moments, the gap's dE/d ln V was on average 1.0 eV from the measured one and its dE/dP 7 meV per GPa, though a soft crystal's error per GPa can be many times that."}, "notes": ["The remaining notes are on the crystal's structure and ground state.", "The ground state's two gaps alone don't show whether spin–orbit coupling has inverted the bands.", "Without spin–orbit coupling, the gap in r²SCAN+rVV10 of a compound of Pb, Bi or Po can be far wider than the real one, as it is in PbTe and Bi₂Te₃.", "With spin–orbit coupling a gap in r²SCAN+rVV10 is usually too narrow, unless the bands are inverted, so it needn't be nearer the real one than the gap without."], "caution": "Some of these results are doubtful; see the notes after them.", "values": {"gap_slope_with_pressure_meV_per_GPa": 145, "gap_slope_with_log_volume_eV": -7.51, "least_direct_gap_slope_with_log_volume_eV": -7.64, "hydrostatic_bulk_modulus_GPa": 51.9}, "structure": {"cell": {"a": 6.247, "c": 12.489}, "sites": [["Al", "8d", 0.2591, 0.25, 0.125], ["Bi", "4a", 0, 0, 0], ["Sb", "4b", 0, 0, 0.5]], "relaxed_in": "r²SCAN+rVV10", "starting_structure": "a calculated one from the Alexandria database"}, "ground_state": {"method": "r²SCAN+rVV10", "program": "dft", "energy_above_hull_meV_per_atom": 14, "band_gap_eV": 1.1, "band_gap_with_spin_orbit_eV": 0.71, "magnetic_order": "none"}, "notes_on_the_results": {"notes": ["With 2% less and more volume (steps of 0.02 in ln V), and the shape and atoms relaxed, the pressure changes by +1.08 and −0.99 GPa, which is a bulk modulus of 51.9 GPa. Each 1% of volume changes a by 0.34% and c by 0.33%.", "The r²SCAN+rVV10 gap changes by +149 meV when squeezed and by −151 meV when stretched, so dE/d ln V is −7.51 eV and dE/dP is 144.8 meV per GPa.", "The least direct gap changes by +154 meV when squeezed and by −151 meV when stretched, so its dE/d ln V is −7.64 eV and its dE/dP is 147.3 meV per GPa.", "Spin–orbit coupling may invert the bands, and these values, which leave it out, could then be far off."]}, "run_times": {"this_property": ["r²SCAN+rVV10 relaxation in a fixed cell, 5 runs (8 atoms, 147 k-points): from 5 s (1 step) to 8 s (3 steps) on 16 vCPUs (AMD EPYC), summing to 32 s.", "r²SCAN+rVV10 single point with band energies, 3 runs (8 atoms, bands at 31 k-points): from 10 s (36 k-points) to 12 s (5×5×5 k-mesh) on 4 vCPUs (AMD EPYC), summing to 32 s.", "Together these used 11 vCPU-minutes."]}}